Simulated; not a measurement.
{"formula": "Zr9Pt11", "space_group": "I4/m", "property": "surface energy and work function", "of": {"face": "(1 0 0)", "terminations": ["Zr, with Zr at 0.14 Å and 2 Pt at 0.34 Å beneath it as cut", "ZrPt3, with Zr at 0.86 Å beneath it as cut"]}, "method": {"name": "r²SCAN on a slab", "program": "dft", "known_error": "In our r²SCAN tests, work functions were 0.2 eV too low on average and up to 0.7 (37 faces of 16 crystals), and five elements' mean surface energies within 21% of measurement; compounds' are untested."}, "notes": ["The surface stress is rough: in our test on one face of a metal, it went from 0.8 to 1.9 N/m with the mesh and the thickness.", "The slab's two sides differ, so its energy and stress are their means, and any pair of numbers is in the order of the terminations.", "The slab is bare and stoichiometric. A learned potential (PET-OMat) chose its cut and starting positions, from which r²SCAN relaxed it, with its middle held. A reconstruction may have been missed, and no other thickness was tried.", "The values leave out spin–orbit coupling."], "caution": "Some of these results are doubtful; see the notes after them.", "values": {"mean_surface_energy_J_per_m2": 1.92, "work_function_eV": [3.56, 4.05], "mean_tensile_surface_stress_averaged_over_directions_N_per_m": 1.6, "outer_atoms_move_out_from_slab_middle_A": [{"Zr": -0.2}, {"Pt": -0.3, "Zr": -0.22}]}, "structure": {"cell": {"a": 10.433, "c": 6.813}, "sites": [["Zr", "2a", 0, 0, 0], ["Zr", "8h", 0.0951, 0.3076, 0], ["Zr", "8h", 0.2492, 0.5819, 0], ["Pt", "2b", 0, 0, 0.5], ["Pt", "4d", 0, 0.5, 0.25], ["Pt", "16i", 0.115, 0.7708, 0.2086]], "relaxed_in": "r²SCAN", "starting_structure": "a calculated one from the Materials Project", "slab": {"atoms": 40, "thickness_A": 10.4, "surface_cell": {"a": 6.81, "b": 10.43, "gamma": 90.0}}}, "ground_state": {"method": "r²SCAN", "program": "dft", "energy_above_hull_meV_per_atom": 98, "magnetic_order": "none"}, "notes_on_the_results": {"notes": ["Relaxed in the learned potential, the crystal itself gains a little by distorting, which may have lowered this surface energy by up to 0.15 J/m².", "The cut breaks 31.0 Zr–Pt (2.74 to 3.22 Å), 11.3 Pt–Pt (3.08 to 3.33 Å) and 5.6 Zr–Zr (3.28 to 3.36 Å) bonds per nm², for the two new faces together.", "Another cut of this face gives 1.87 J/m², as the mean of its two sides."]}, "run_times": {"this_property": ["The learned potential PET-OMat, first guess at the structure, which DFT may not use (20 atoms): 10 s on 4 vCPUs (AMD EPYC).", "The learned potential PET-OMat, screening and relaxations of candidate slabs, 4 runs (at most 112 atoms): from 1.9 min (1 face) to 9.2 min (14 faces) on 16 vCPUs (AMD EPYC), summing to 17 min.", "r²SCAN relaxation in a fixed cell, 7 runs (cell with vacuum): from 9.5 min (40 atoms, 24 k-points, 5 steps) to 3.5 h (80 atoms, 15 k-points, 12 steps) on 16 vCPUs, summing to 6.9 h.", "r²SCAN single point, 4 runs: from 4.2 min (40 atoms, 336 k-points) to 13 min (80 atoms, 28 k-points, cell with vacuum) on 32 vCPUs, summing to 29 min.", "r²SCAN single point, 7 runs: from 2.8 min (20 atoms, 700 k-points) to 6.9 min (40 atoms, 49 k-points, cell with vacuum) on 16 vCPUs, summing to 27 min.", "Together these used 138 vCPU-hours.", "These runs were for 7 cuts of its faces together."]}}